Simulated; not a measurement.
{"material": "amorphous SiO₂/largely crystalline HfO₂ with an oxide layer of 75% Tl and 25% La", "family": "dipole layers between amorphous silica and largely crystalline hafnia", "design": {"dopant": "Tl", "codopant": "La", "share": 25}, "added_cations_1e14_per_cm2": {"La": 1.81, "Tl": 5.44}, "method": "Learned potentials made this structure. NEP89 quenched the two films, and PET-MAD relaxed them, and then, with every mass set to 25 u, melted the middle of the stack at 5000 K, held it at 3200 K for 4.5 ps, cooled it to 1400 K in 9 ps and then to 100 K, and relaxed it. r²SCAN at 500 eV (PAW, Γ point, dipole correction) then relaxed it for up to 12 steps, towards 0.12 eV/Å. Atoms tagged 0 stayed where the potentials put them, and those tagged 2 moved as one body. The undoped stacks' and crystalline oxides' values were calculated beforehand in the DFT code, with the same PAW files. A threshold shift is the vacuum step of a blank, which is the same stack with a layer of HfO₂, less this stack's.", "check_against_measurements": "This method missed its check: for six elements, differences between mean shifts were 0.32 V off, where 0.25 was allowed and predicting no change gives 0.44. That supports a large change's direction, and not its size. The other quantities are unchecked. No measured shift was compared for Tl.", "limits": "There is no silicon channel, gate metal or fixed charge, and the layer was put at the interface by hand. The potentials have no explicit long-range electrostatics. PET-MAD's energies favour large dipoles more than r²SCAN's do, so it probably exaggerates differences between layers. The slab's free faces can set its gap. The melt's height is fixed by an assumed volume for each oxide, which the added thickness mostly repeats.", "note": "This is one small glass. Its step scatters from glass to glass by 0.6 to 1.2 V, depending on the layer, so only the mean of many is a prediction. A state's shares are as the DFT code divides it among the atoms, and another division would give other shares.", "zero_of_the_shifts": "The blank only adds HfO₂ to HfO₂, which should shift nothing, yet its vacuum step lies 0.26 ± 0.05 V from that of the stack with no layer, for an unknown cause. So the zero of these shifts is unsure by about that much, and those from the blank were mostly more negative than the measured ones.", "threshold_shift_of_all_cells_V": {"mean": -1.09, "standard_error": 0.087, "cells": 125, "mean_from_the_stack_with_no_layer": -0.82}, "r2SCAN": {"vacuum_step_hafnia_less_silica_eV": -1.007, "slab_gap_eV": 3.442, "highest_filled_state_shares": {"Si": 0.02, "O": 0.6, "Hf": 0.02, "Tl": 0.36, "La": 0.0}, "lowest_empty_state_shares": {"Si": 0.02, "O": 0.33, "Hf": 0.03, "Tl": 0.61, "La": 0.01}, "threshold_shift_V": -0.777, "largest_force_left_eV_per_angstrom": 0.117, "dopants": {"La": {"effective_coordination_number": 4.51, "oxygen_bond_angstrom": 2.351, "share_of_its_oxygens_on_Si": 0.0, "share_of_its_oxygens_on_Hf": 1.0}, "Tl": {"effective_coordination_number": 4.16, "oxygen_bond_angstrom": 2.703, "share_of_its_oxygens_on_Si": 0.79, "share_of_its_oxygens_on_Hf": 0.32}}, "Si_O_Si_bridges": 45, "oxygens_on_one_Si": 7, "O_O_bonds": 0}, "structure_from_the_learned_potentials": {"cell_angstrom": [10.5, 10.5, 29.0], "elements": "Si Si Si O O Si O Si O O O O O Si O Si O Si O O O Si O O Si O O O O O Si Si Si O Si Si O Si O O O O Si O Si O O O O O Si Si O O O Si Si O O O Si O O Si O O O O O O O O O O Hf O Hf Hf Hf O O Hf O O O O O O Hf Hf O Hf Hf O O Hf Hf O O Hf Hf Hf O O O Hf O Hf O Hf Hf O O O O O Hf O O Hf O O O O O O O O O O Hf O O O O O Hf O O Hf O O O Hf O Tl Tl O Tl O O La Tl La Tl O O Tl", "tags": "01111111100001010101110111110010001100111110011111000000000100001001011121112222112112211221212212122121211122121112112211112121121122212122222111111111111111", "positions_angstrom": [[6.223, 4.49, 6.472], [6.327, 4.439, 9.586], [8.526, 2.528, 10.736], [3.675, 2.941, 12.329], [8.752, 7.798, 13.932], [1.718, 5.886, 10.228], [1.058, 4.93, 9.138], [10.368, 7.848, 14.485], [0.594, 7.058, 10.656], [4.187, 0.811, 5.822], [7.568, 8.087, 5.923], [6.368, 3.982, 8.0], [7.666, 4.291, 5.724], [4.825, 8.461, 12.591], [9.73, 7.758, 7.404], [4.819, 2.408, 11.298], [4.166, 2.169, 8.016], [6.255, 0.526, 13.187], [9.373, 4.705, 7.659], [7.948, 1.221, 9.982], [2.052, 0.243, 13.295], [2.053, 9.242, 12.796], [4.89, 8.663, 6.277], [10.237, 8.777, 15.825], [7.586, 8.348, 12.881], [6.367, 6.006, 9.918], [7.69, 7.61, 11.435], [7.582, 10.012, 12.965], [3.679, 10.112, 8.115], [10.27, 10.38, 7.132], [7.309, 10.386, 9.328], [9.988, 9.17, 8.146], [6.169, 7.696, 6.732], [6.127, 0.39, 8.297], [6.347, 7.704, 10.104], [2.578, 4.123, 12.779], [9.416, 6.224, 5.375], [9.2, 7.764, 5.87], [9.839, 3.138, 9.937], [2.28, 5.014, 11.435], [3.311, 8.236, 13.132], [0.651, 8.563, 13.272], [1.601, 8.234, 9.999], [8.571, 9.499, 8.823], [10.389, 3.931, 8.671], [5.006, 7.76, 11.149], [7.559, 3.816, 10.454], [6.11, 7.911, 13.535], [2.685, 7.057, 9.576], [6.53, 9.403, 10.32], [9.216, 4.729, 6.028], [3.746, 9.859, 6.495], [6.428, 7.874, 8.356], [5.076, 3.48, 5.867], [2.205, 9.547, 5.955], [0.645, 10.102, 5.799], [0.906, 2.618, 6.129], [0.977, 9.071, 8.766], [0.717, 1.18, 5.327], [5.087, 3.662, 10.319], [3.995, 2.358, 6.396], [5.842, 6.102, 6.434], [2.51, 2.918, 6.004], [4.596, 0.791, 8.778], [4.348, 1.137, 10.353], [0.59, 2.769, 7.749], [10.373, 3.712, 5.453], [2.017, 9.282, 11.14], [10.183, 8.895, 5.104], [4.995, 10.079, 12.794], [6.06, 1.834, 12.207], [3.158, 5.106, 13.914], [9.7, 4.546, 22.074], [4.195, 4.783, 16.372], [6.293, 1.684, 16.693], [6.214, 4.882, 18.665], [0.951, 0.411, 22.367], [6.2, 8.319, 23.464], [2.696, 3.072, 23.466], [6.2, 9.793, 22.075], [2.503, 9.905, 17.558], [8.065, 4.705, 17.896], [6.199, 1.82, 21.881], [0.901, 5.778, 20.225], [10.407, 0.679, 17.79], [4.448, 1.776, 23.839], [0.95, 1.781, 23.839], [9.873, 5.851, 18.158], [9.604, 1.419, 19.473], [9.699, 3.074, 23.466], [2.701, 9.796, 22.081], [9.771, 7.12, 19.71], [6.196, 3.071, 23.466], [1.241, 4.315, 16.48], [0.95, 7.029, 23.84], [9.703, 8.324, 23.468], [2.614, 7.022, 19.812], [2.7, 1.823, 21.881], [6.934, 8.594, 19.385], [4.449, 0.409, 22.366], [4.447, 5.657, 22.36], [6.026, 6.821, 19.581], [6.203, 7.069, 21.877], [2.538, 3.44, 19.002], [7.945, 1.776, 23.838], [0.538, 9.372, 17.609], [5.534, 10.121, 17.326], [0.909, 4.502, 18.407], [7.95, 7.026, 23.833], [0.949, 5.662, 22.364], [4.263, 4.353, 18.259], [0.946, 4.223, 23.893], [1.321, 3.29, 13.314], [7.862, 6.074, 16.512], [4.827, 2.419, 17.846], [4.448, 4.217, 23.887], [2.512, 5.774, 15.699], [8.067, 0.478, 20.326], [9.706, 1.825, 21.883], [2.7, 8.321, 23.466], [9.291, 8.543, 18.369], [4.316, 5.73, 20.146], [7.57, 0.984, 18.007], [4.66, 0.411, 20.221], [7.948, 4.218, 23.889], [7.977, 6.094, 20.025], [9.702, 9.796, 22.08], [0.787, 0.666, 20.231], [9.663, 3.341, 18.802], [6.199, 4.543, 22.074], [4.133, 8.638, 17.351], [1.086, 8.242, 19.306], [4.451, 7.024, 23.833], [2.698, 7.073, 21.879], [9.71, 7.075, 21.88], [4.096, 8.255, 19.334], [7.948, 5.658, 22.362], [5.668, 7.28, 17.56], [2.696, 4.545, 22.078], [7.949, 0.407, 22.366], [4.452, 9.466, 23.891], [7.948, 9.468, 23.892], [0.952, 9.471, 23.896], [6.39, 10.437, 19.381], [2.556, 5.918, 18.095], [6.168, 4.999, 14.746], [2.743, 1.753, 14.979], [8.969, 2.307, 12.226], [9.795, 1.007, 13.986], [3.16, 7.625, 15.974], [6.294, 1.028, 14.733], [7.659, 8.259, 16.757], [9.122, 5.572, 11.813], [2.816, 1.166, 19.252], [9.912, 4.195, 14.73], [0.589, 6.461, 14.844], [7.399, 3.323, 16.607], [1.37, 1.55, 11.094]]}, "structure_after_r2SCAN": {"cell_angstrom": [10.5, 10.5, 29.0], "elements": "Si Si Si O O Si O Si O O O O O Si O Si O Si O O O Si O O Si O O O O O Si Si Si O Si Si O Si O O O O Si O Si O O O O O Si Si O O O Si Si O O O Si O O Si O O O O O O O O O O Hf O Hf Hf Hf O O Hf O O O O O O Hf Hf O Hf Hf O O Hf Hf O O Hf Hf Hf O O O Hf O Hf O Hf Hf O O O O O Hf O O Hf O O O O O O O O O O Hf O O O O O Hf O O Hf O O O Hf O Tl Tl O Tl O O La Tl La Tl O O Tl", "tags": "01111111100001010101110111110010001100111110011111000000000100001001011121112222112112211221212212122121211122121112112211112121121122212122222111111111111111", "positions_angstrom": [[6.223, 4.49, 6.472], [6.311, 4.417, 9.581], [8.521, 2.512, 10.715], [3.645, 2.868, 12.295], [8.658, 7.684, 13.784], [1.782, 5.859, 10.105], [1.079, 4.941, 9.019], [10.26, 7.684, 14.335], [0.664, 7.008, 10.592], [4.187, 0.811, 5.822], [7.568, 8.087, 5.923], [6.368, 3.982, 8.0], [7.666, 4.291, 5.724], [4.748, 8.4, 12.507], [9.73, 7.758, 7.404], [4.795, 2.367, 11.27], [4.166, 2.169, 8.016], [6.188, 0.425, 13.062], [9.373, 4.705, 7.659], [7.953, 1.226, 9.929], [1.911, 0.114, 13.295], [1.991, 9.126, 12.763], [4.89, 8.663, 6.277], [10.144, 8.584, 15.673], [7.508, 8.278, 12.77], [6.304, 5.978, 9.876], [7.624, 7.554, 11.321], [7.527, 9.932, 12.857], [3.679, 10.112, 8.115], [10.27, 10.38, 7.132], [7.3, 10.376, 9.322], [9.988, 9.17, 8.146], [6.169, 7.696, 6.732], [6.127, 0.39, 8.297], [6.313, 7.68, 10.063], [2.512, 4.057, 12.62], [9.416, 6.224, 5.375], [9.2, 7.764, 5.87], [9.846, 3.17, 9.954], [2.369, 4.928, 11.243], [3.271, 8.157, 13.118], [0.588, 8.392, 13.144], [1.646, 8.204, 9.944], [8.571, 9.499, 8.823], [10.389, 3.931, 8.671], [4.94, 7.727, 11.061], [7.552, 3.8, 10.442], [6.042, 7.86, 13.443], [2.72, 7.049, 9.451], [6.503, 9.398, 10.301], [9.216, 4.729, 6.028], [3.746, 9.859, 6.495], [6.428, 7.874, 8.356], [5.076, 3.48, 5.867], [2.205, 9.547, 5.955], [0.645, 10.102, 5.799], [0.906, 2.618, 6.129], [0.977, 9.071, 8.766], [0.717, 1.18, 5.327], [5.084, 3.622, 10.307], [3.995, 2.358, 6.396], [5.842, 6.102, 6.434], [2.51, 2.918, 6.004], [4.596, 0.791, 8.778], [4.314, 1.105, 10.338], [0.59, 2.769, 7.749], [10.373, 3.712, 5.453], [2.065, 9.212, 11.112], [10.183, 8.895, 5.104], [4.915, 10.017, 12.647], [6.048, 1.781, 12.15], [3.02, 5.068, 13.751], [9.364, 4.093, 21.756], [3.879, 4.436, 16.131], [6.048, 1.46, 16.535], [5.872, 4.592, 18.346], [0.615, -0.042, 22.049], [5.864, 7.867, 23.146], [2.36, 2.62, 23.148], [5.864, 9.34, 21.756], [2.228, 9.669, 17.401], [7.769, 4.461, 17.673], [5.863, 1.368, 21.563], [0.576, 5.39, 19.924], [10.036, 0.48, 17.45], [4.112, 1.323, 23.521], [0.613, 1.328, 23.521], [9.608, 5.581, 17.842], [9.214, 1.102, 19.164], [9.363, 2.622, 23.148], [2.365, 9.343, 21.762], [9.465, 6.8, 19.409], [5.86, 2.619, 23.148], [0.905, 3.99, 16.17], [0.613, 6.576, 23.522], [9.366, 7.871, 23.15], [2.281, 6.639, 19.512], [2.364, 1.371, 21.563], [6.598, 8.244, 19.078], [4.113, -0.044, 22.048], [4.111, 5.205, 22.041], [5.672, 6.488, 19.253], [5.866, 6.617, 21.559], [2.173, 3.117, 18.714], [7.609, 1.324, 23.519], [0.25, 9.181, 17.498], [5.342, 9.83, 17.075], [0.551, 4.151, 18.102], [7.614, 6.574, 23.515], [0.612, 5.21, 22.045], [3.931, 4.012, 18.009], [0.609, 3.77, 23.574], [1.218, 3.239, 13.069], [7.568, 5.835, 16.299], [4.528, 2.094, 17.674], [4.112, 3.765, 23.569], [2.206, 5.533, 15.53], [7.808, -0.014, 20.042], [9.369, 1.373, 21.564], [2.364, 7.869, 23.148], [8.985, 8.29, 18.135], [3.977, 5.332, 19.843], [7.299, 0.815, 17.885], [4.318, -0.038, 19.93], [7.612, 3.766, 23.57], [7.665, 5.736, 19.659], [9.366, 9.343, 21.761], [0.396, 0.174, 19.858], [9.315, 3.058, 18.557], [5.862, 4.09, 21.756], [3.847, 8.405, 17.117], [0.781, 7.88, 19.074], [4.115, 6.572, 23.515], [2.362, 6.62, 21.561], [9.374, 6.622, 21.562], [3.785, 7.847, 19.054], [7.612, 5.205, 22.044], [5.332, 6.998, 17.23], [2.36, 4.093, 21.759], [7.613, -0.045, 22.048], [4.115, 9.013, 23.573], [7.612, 9.015, 23.574], [0.616, 9.019, 23.578], [6.087, 10.099, 19.137], [2.213, 5.556, 17.794], [5.823, 4.793, 14.536], [2.574, 1.752, 14.902], [8.958, 2.21, 12.19], [9.722, 0.815, 13.988], [2.8, 7.392, 15.821], [6.172, 0.835, 14.617], [7.35, 8.009, 16.492], [9.176, 5.576, 11.689], [2.487, 0.891, 19.063], [9.576, 4.003, 14.47], [0.363, 6.234, 14.628], [7.127, 3.082, 16.371], [1.303, 1.463, 11.06]]}, "run_times": ["melt and quench of 2 cells with the learned potential PET-MAD, 64 runs (158 atoms): 2,806 to 4,915 s each on 4 vCPUs (AMD EPYC, Intel Xeon).", "r²SCAN relaxation, 125 runs (158 atoms): 82 to 870 s each on 16 vCPUs (AMD EPYC, Intel Xeon).", "HSE06 single point, 4 runs (158 atoms): 416 to 994 s each on 16 vCPUs (AMD EPYC, Intel Xeon)."]}